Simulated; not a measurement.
{"formula": "CsKSiOS2", "space_group": "P-1", "property": "spin–orbit splittings at the band edges", "method": {"name": "r²SCAN with spin–orbit coupling", "program": "dft", "known_error": "In our tests on 11 semiconductors with no atom heavier than tellurium, r²SCAN's split-off energies were typically 5% under the measured ones (in Carrier and Wei, arXiv:cond-mat/0403409), while its gaps are usually too narrow, and its spin splittings have had only one test against measurement (Sakano et al., arXiv:1205.3005)."}, "notes": ["The bands, and so the gap, were made self-consistent with spin–orbit coupling, with no atom moved.", "The crystal has an inversion, which with time reversal keeps every level twofold, so no band's spins are split.", "Coordinates of k are in the reciprocal axes of the conventional cell.", "The remaining notes are on the crystal's structure and ground state.", "The gap in r²SCAN+rVV10 is typically 20 to 30% too narrow, by our tests."], "caution": "The crystal's structure or ground state is in some doubt; see the notes after the results.", "structure": {"cell": {"a": 7.028, "b": 6.656, "c": 7.289, "alpha": 78.65, "beta": 75.6, "gamma": 75.59}, "sites": [["Cs", "2i", 0.1088, 0.1972, 0.1744], ["K", "2i", 0.347, 0.5951, 0.3136], ["Si", "2i", 0.3722, 0.02, 0.6483], ["O", "2i", 0.398, 0.9181, 0.4441], ["S", "2i", 0.1451, 0.2863, 0.6682], ["S", "2i", 0.3742, 0.7899, 0.8842]], "relaxed_in": "r²SCAN+rVV10", "starting_structure": "a calculated one from the Open Quantum Materials Database"}, "values": {"r²SCAN_gap_without_the_coupling_eV": 3.96, "r²SCAN_gap_with_the_coupling_eV": 3.96, "valence_top_at": "zone-boundary point k = (0, 0.5, 0)", "conduction_bottom_at": "Γ", "valence_spin_splitting_meV": 0, "valence_spin_splitting_coefficient_α_eV_Å": 0, "conduction_spin_splitting_meV": 0, "conduction_spin_splitting_coefficient_α_eV_Å": 0}, "ground_state": {"method": "r²SCAN+rVV10", "program": "dft", "energy_above_hull_meV_per_atom": 32, "magnetic_order": "none"}, "notes_on_the_results": {"notes": ["Without the coupling, neither edge is a threefold level that lies clear of the other bands, so no split-off energy is given.", "The remaining notes are on the crystal's structure and ground state.", "The crystal's relaxation moved far from the starting structure."]}, "run_times": {"this_property": ["r²SCAN single point (12 atoms, 36 k-points): 11 s on 4 vCPUs (Intel Xeon).", "r²SCAN single point (12 atoms, 144 k-points): 5 s on 16 vCPUs (AMD EPYC).", "r²SCAN single point with band energies, 2 runs (12 atoms, 36 k-points): 5 s (bands at 36 k-points) and 7 s (bands at 145 k-points) on 16 vCPUs (Intel Xeon).", "r²SCAN+SOC single point with band energies (12 atoms, 36 k-points, with a search for the band edges over many further k-points): 18 s on 16 vCPUs (Intel Xeon).", "Together these used 10 vCPU-minutes."]}}